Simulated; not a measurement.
{"reaction": "Zr(NHtBu)4 → Zr(NHtBu)3 + NHtBu", "what": "Loss of NHtBu from tetrakis(tert-butylamido)zirconium as a radical, in the gas", "ligands": {"NHtBu": "tert-butylamido"}, "about": "Each species is calculated as one uncharged molecule in vacuum, in its lowest form found, whatever its form in a real solid, liquid or vapour. Molecules are chosen to fill series, and some have never been made.", "series": ["Loss of NHtBu from M(NHtBu)4 as a radical, in the gas", "Loss of X from ZrX4 as a radical, in the gas", "Loss of NHtBu from Zr(NHtBu)Z3 as a radical, in the gas"], "method": {"program": "The DFT code, in Gaussian basis sets, with all electrons and scalar relativity (X2C).", "structures": "Shapes, conformers and spins were searched with the learned potential OrbMol-v2. The lowest few of each spin were then relaxed in PBE0-D3(BJ), which also gave the harmonic vibrations. That used x2c-TZVPPall on C and H, and the energies' basis on other atoms.", "energies": "Single points on those structures, each with a search for lower electronic states, in x2c-TZVPPall (quadruple zeta from K on) with added diffuse functions, and with no counterpoise correction. Open shells are unrestricted, and so is a singlet where that lowers it. Each species has the spin that is lowest in ωB97M-V, which is the main method. ωB97M(2) is a double hybrid. Its second-order term can fail badly for a partly filled d shell, above all in the first row.", "thermal_terms": "An ideal gas at 1 bar, of rigid rotors with PBE0-D3(BJ)'s unscaled harmonic vibrations. The entropy of modes under about 100 cm⁻¹ is damped by Grimme's formula. Only one conformer counts, so entropies and free energies of floppy molecules are rough. All the methods share these terms, and the spin–orbit shift.", "charges_and_bond_orders": "Intrinsic charges and spin populations come from the DFT code's own form of intrinsic atomic orbitals, and bond orders are Wiberg–Mayer indices in similar orbitals.", "spin_orbit_coupling": "Its shift is that of self-consistent two-component PBE0, in a triple-zeta basis with spin–orbit core potentials on heavy atoms. A light degenerate radical has its first-order lowering instead, and a free F, Cl or Br atom has its hydride's shift plus that lowering (an atom's from the DFT code's built-in PBE atom)."}, "check_against_measurements": "This reaction counts as unchecked, as the check had too few cases like it. On 30 measured transition metals' bond enthalpies (nearly all to F, Cl or methyl, and none of them to Zr or Hf), ωB97M-V is off by a mean of 18 kJ/mol (4.8%), and passes the marks that were set beforehand.", "check_of_the_search": "Of 139 random reactions that were searched again, with 2.5 times the effort and other random starts, 0 of 263 species and 2 of 32 saddles came out over 4 kJ/mol lower. The largest fall in a barrier was 41 kJ/mol (13%). The reaction enthalpies moved by a mean of 0.1 kJ/mol (0.04%). That leaves out 1 whose repeat hadn't ended.", "products_less_reactants": {"enthalpy_at_298_K_kJ_per_mol": {"ωB97M-V": 394.4, "PBE0-D3(BJ)": 373.9, "r²SCAN-D4": 360.1, "ωB97M(2)": 391.7}, "agreement": "The 4 values agree on its sign. They span 34 kJ/mol, or 9% of ωB97M-V's.", "its_parts_kJ_per_mol": {"ωB97M-V electronic energy": 402.3, "spin–orbit shift": 0.0, "PBE0-D3(BJ) zero-point energy": -7.2, "heating to 298 K": -0.7}, "PBE0-D3(BJ)_entropy_at_298_K_J_per_mol_K": 198, "ωB97M-V_Gibbs_energy_at_1_bar_kJ_per_mol": {"298 K": 335, "500 K": 292, "700 K": 249}, "D3(BJ)_dispersion's_part_of_PBE0's_value_kJ_per_mol": 33.4}, "the_broken_bond_in_PBE0-D3(BJ)": {"ligand": "NHtBu", "distances_Å": {"Zr–N": 2.057}, "bond_order": 0.97, "relaxed_force_constant_N_per_m": 265, "ligand's_intrinsic_charge_e": -0.36, "ligand's_Bader_charge_e": -0.61, "electronic_energy_to_part_the_unrelaxed_fragments_kJ_per_mol": 421, "their_relaxation_afterwards_kJ_per_mol": {"the rest": -37, "the ligand": -3}}, "ceilings_on_the_rate": {"method": "A rough ceiling, as no path was searched: the equilibrium constant, times the rate at which the two products would rejoin if every collision of hard spheres 5 Å across did so, and at most kT/h. A barrier to rejoining, a change of spin or the need to line up makes the real rate lower, perhaps by powers of ten. It's the forward rate alone, in the high-pressure limit, so a small molecule at a reactor's pressure can be far slower, and a surface far faster. The rates aren't checked against measurements, and an error of 10 kJ/mol changes one 8-fold at 300 °C. The methods share their entropies, whose error can be tenfold too, and isn't in the spread.", "200 °C": {"log10_of_the_rate_per_s": {"ωB97M-V": -23.2, "PBE0-D3(BJ)": -20.9, "r²SCAN-D4": -19.4, "ωB97M(2)": -22.9}, "spread_across_methods_in_powers_of_ten": 3.8, "in_ωB97M-V": {"set_by": "the products' parting", "ΔH_kJ_per_mol": 392, "log10_of_the_prefactor_of_exp(−ΔH/RT)_per_s": 20.1}}, "300 °C": {"log10_of_the_rate_per_s": {"ωB97M-V": -15.5, "PBE0-D3(BJ)": -13.6, "r²SCAN-D4": -12.4, "ωB97M(2)": -15.3}, "spread_across_methods_in_powers_of_ten": 3.1, "in_ωB97M-V": {"set_by": "the products' parting", "ΔH_kJ_per_mol": 391, "log10_of_the_prefactor_of_exp(−ΔH/RT)_per_s": 20.1}}, "400 °C": {"log10_of_the_rate_per_s": {"ωB97M-V": -10.1, "PBE0-D3(BJ)": -8.5, "r²SCAN-D4": -7.5, "ωB97M(2)": -9.9}, "spread_across_methods_in_powers_of_ten": 2.7, "in_ωB97M-V": {"set_by": "the products' parting", "ΔH_kJ_per_mol": 389, "log10_of_the_prefactor_of_exp(−ΔH/RT)_per_s": 20.1}}}, "species": [{"species": "Zr(NHtBu)4", "name": "tetrakis(tert-butylamido)zirconium", "formula": "C16H40N4Zr", "spin": "singlet", "starts_relaxed": {"by the learned potential": 48, "by DFT, until clearly higher": 2}, "in_PBE0-D3(BJ)": {"bonds_to_the_centre": [{"ligand": "NHtBu", "count": 4, "distances_Å": {"Zr–N": 2.057}, "bond_order": 0.97, "relaxed_force_constant_N_per_m": 265, "ligand's_intrinsic_charge_e": -0.36}], "angles_degrees": {"N–Zr–N": [107, 108, 113]}, "centre's_charge_e": {"intrinsic": 1.42, "Bader": 2.45}, "dipole_moment_D": 0.01, "highest_filled_level_eV": -6.03, "orbital_gap_eV": 5.66, "zero_point_energy_kJ_per_mol": 1441.3, "entropy_at_298_K_J_per_mol_K": 780, "strongest_harmonic_infrared_bands_[cm⁻¹,km/mol]": [[1000, 213], [1250, 655], [3035, 232], [3112, 217], [3125, 442]], "atoms_Å": "Zr 0.000 0.000 0.000; C 0.328 4.156 -0.312; C -0.562 3.057 -0.893; C 0.051 2.545 -2.191; C -1.951 3.627 -1.179; N -0.671 1.944 0.040; H -0.076 4.511 0.639; H 0.400 5.011 -0.989; H 1.334 3.775 -0.131; H -0.592 1.794 -2.657; H 0.185 3.359 -2.906; H 1.029 2.092 -2.008; H -1.903 4.457 -1.889; H -2.409 3.998 -0.258; H -2.600 2.852 -1.591; H -1.128 2.254 0.892; C -2.449 -2.924 -1.712; C -1.047 -2.360 -1.948; C -0.038 -3.162 -1.135; C -0.702 -2.468 -3.433; N -0.979 -0.967 -1.529; H -2.702 -2.884 -0.651; H -2.524 -3.962 -2.045; H -3.193 -2.339 -2.258; H 0.981 -2.814 -1.325; H -0.083 -4.221 -1.393; H -0.237 -3.067 -0.064; H 0.295 -2.064 -3.619; H -0.729 -3.505 -3.774; H -1.415 -1.897 -4.034; H -1.606 -0.408 -2.098; C 4.189 -0.653 0.656; C 3.195 0.442 0.270; C 2.756 1.190 1.524; C 3.868 1.420 -0.692; N 2.021 -0.157 -0.350; H 3.722 -1.362 1.341; H 5.076 -0.235 1.138; H 4.515 -1.203 -0.230; H 2.317 0.504 2.253; H 2.012 1.953 1.281; H 3.605 1.686 1.999; H 3.183 2.228 -0.955; H 4.159 0.911 -1.614; H 4.767 1.860 -0.252; H 2.304 -0.710 -1.153; C -1.756 -2.645 2.721; C -1.592 -1.132 2.580; C -1.539 -0.496 3.969; C -2.779 -0.565 1.810; N -0.371 -0.817 1.850; H -0.896 -3.076 3.239; H -1.827 -3.114 1.738; H -2.655 -2.899 3.289; H -0.692 -0.888 4.537; H -1.418 0.585 3.885; H -2.450 -0.703 4.537; H -2.713 0.524 1.738; H -3.719 -0.811 2.307; H -2.816 -0.973 0.796; H 0.434 -1.138 2.377"}}, {"species": "Zr(NHtBu)3", "name": "tris(tert-butylamido)zirconium", "formula": "C12H30N3Zr", "spin": "doublet", "⟨S²⟩_in_ωB97M-V": 0.752, "starts_relaxed": {"by the learned potential": 48, "by DFT, until clearly higher": 1}, "in_PBE0-D3(BJ)": {"bonds_to_the_centre": [{"ligand": "NHtBu", "count": 3, "distances_Å": {"Zr–N": 2.037}, "bond_order": 1.07, "relaxed_force_constant_N_per_m": 278, "ligand's_intrinsic_charge_e": -0.32}], "angles_degrees": {"N–Zr–N": [120]}, "centre's_charge_e": {"intrinsic": 0.97, "Bader": 1.85}, "centre's_intrinsic_spin_population": 1.06, "dipole_moment_D": 0.0, "highest_filled_level_eV": -3.83, "orbital_gap_eV": 2.97, "zero_point_energy_kJ_per_mol": 1082.2, "entropy_at_298_K_J_per_mol_K": 647, "strongest_harmonic_infrared_bands_[cm⁻¹,km/mol]": [[1254, 502], [1388, 148], [3038, 146], [3114, 132], [3127, 298]], "atoms_Å": "Zr 0.000 0.000 0.000; C 1.456 -0.906 -2.941; C 0.509 -2.013 -2.495; C 1.296 -3.308 -2.304; C -0.568 -2.219 -3.560; N -0.105 -1.614 -1.238; H 1.941 -1.164 -3.884; H 2.240 -0.748 -2.195; H 0.910 0.029 -3.092; H 2.069 -3.172 -1.545; H 0.634 -4.112 -1.972; H 1.771 -3.627 -3.235; H -1.265 -3.002 -3.251; H -1.136 -1.299 -3.705; H -0.130 -2.516 -4.516; H -0.742 -2.342 -0.925; C -2.234 -2.083 1.507; C -2.073 -0.829 2.357; C -3.424 -0.128 2.489; C -1.559 -1.218 3.742; N -1.118 0.053 1.702; H -2.609 -1.826 0.511; H -2.945 -2.774 1.962; H -1.278 -2.605 1.407; H -3.326 0.781 3.086; H -3.801 0.153 1.504; H -4.160 -0.773 2.976; H -2.258 -1.884 4.253; H -0.593 -1.720 3.659; H -1.425 -0.329 4.363; H -0.998 0.896 2.257; C 1.196 3.980 -0.808; C 1.566 2.840 0.140; C 3.062 2.890 0.446; C 0.780 2.987 1.437; N 1.225 1.561 -0.463; H 1.441 4.952 -0.374; H 1.742 3.884 -1.750; H 0.129 3.953 -1.032; H 3.336 2.080 1.123; H 3.342 3.842 0.904; H 3.643 2.775 -0.473; H 1.036 2.183 2.134; H -0.296 2.961 1.239; H 1.006 3.936 1.925; H 1.742 1.446 -1.330"}}, {"species": "NHtBu", "name": "tert-butylaminyl radical", "formula": "C4H10N", "smiles": "CC(C)(C)[NH]", "spin": "doublet", "⟨S²⟩_in_ωB97M-V": 0.754}], "run_times": ["search over shapes, conformers and spins, with the learned potential OrbMol-v2, 3 runs (15 to 61 atoms): 44 to 1,613 s each on 4 vCPUs (AMD EPYC).", "PBE0-D3(BJ) relaxations and vibrations, in the DFT code (61 atoms): 1,004 s on 32 vCPUs (AMD EPYC).", "single points in four functionals, with PBE0's charges and bond orders, in the DFT code (61 atoms): 533 s on 32 vCPUs (AMD EPYC).", "PBE0-D3(BJ) relaxations and vibrations, in the DFT code (46 atoms): 5,921 s on 16 vCPUs (AMD EPYC).", "single points in four functionals, with PBE0's charges and bond orders, in the DFT code (46 atoms): 692 s on 16 vCPUs (AMD EPYC).", "PBE0-D3(BJ) relaxations and vibrations, in the DFT code (15 atoms): 48 s on 4 vCPUs (AMD EPYC).", "single points in four functionals, with PBE0's charges and bond orders, in the DFT code (15 atoms): 65 s on 4 vCPUs (AMD EPYC).", "PBE0 single points without and with spin–orbit coupling, in the DFT code (61 atoms): 41 s on 32 vCPUs (AMD EPYC).", "PBE0 single points without and with spin–orbit coupling, in the DFT code (46 atoms): 518 s on 16 vCPUs (AMD EPYC).", "PBE0 single points without and with spin–orbit coupling, in the DFT code (15 atoms): 109 s on 4 vCPUs (AMD EPYC).", "PBE0-D3(BJ) single points of the two unrelaxed fragments, in the DFT code (46 atoms): 45 s on 16 vCPUs (AMD EPYC)."]}